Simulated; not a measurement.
{"formula": "Cu3MnSe4", "space_group": "I-42m", "property": "magnetic moments under pressure", "method": {"name": "r²SCAN, from cells of slightly less and more volume with the shape and atoms relaxed, at 0 K", "program": "dft", "known_error": "In our tests of r²SCAN on three strongly magnetic metals, the net moment's fall with pressure was within 12% of the measured one in two of them, but three times too small in YFe₂, and in 29 crystals whose d ln m/d ln V was 1 or more, another meta-GGA found no magnetic order in half, and typically differed by a factor of two in the rest."}, "notes": ["The remaining notes are on the crystal's structure and ground state.", "Without a U, r²SCAN can turn an insulating sulfide or selenide with moments into a metal, as r²SCAN did GaV₄S₈ in our tests, though most such metals had no gap in HSE06 either.", "r²SCAN can give a metal moments that are too large, or that the real one lacks, and can choose the wrong order."], "structure": {"cell": {"a": 5.515, "c": 11.069}, "sites": [["Cu", "2a", 0, 0, 0], ["Cu", "4d", 0, 0.5, 0.25], ["Mn", "2b", 0, 0, 0.5], ["Se", "8i", 0.2533, 0.2533, 0.3732]], "relaxed_in": "r²SCAN", "starting_structure": "a calculated one from the Open Quantum Materials Database"}, "values": {"log_moment_slope_with_log_volume": 0.93, "hydrostatic_bulk_modulus_GPa": 65.6}, "ground_state": {"method": "r²SCAN", "program": "dft", "energy_above_hull_meV_per_atom": 42, "magnetic_order": "ferrimagnetic"}, "notes_on_the_results": {"notes": ["With 2% less and more volume (steps of 0.02 in ln V), and the shape and atoms relaxed, in the same magnetic order, the pressure changes by +1.37 and −1.25 GPa, which is a bulk modulus of 65.6 GPa. Each 1% of volume changes a by 0.34% and c by 0.32%.", "The integral of the spin density's size, which is 0.76 μB per atom, changes by −2.00% when squeezed and by +1.74% when stretched, so d ln m/d ln V is 0.93. The net moment changes by −0.019 and +0.033 μB per formula unit.", "The remaining notes are on the crystal's structure and ground state.", "Another structure of this formula, one built by analogy with a form of Cu₃VSe₄, in space group P-43m, lies 10 meV per atom below the crystal."]}, "run_times": {"this_property": ["r²SCAN relaxation in a fixed cell, 5 runs (8 atoms, 600 k-points, spin-polarised): from 35 s (2 steps) to 62 s (3 steps) on 16 vCPUs (Intel Xeon), summing to 4.3 min."]}}